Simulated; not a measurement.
{"formula": "Y2PdPt4Al3", "space_group": "P-4m2", "property": "Bader charges", "method": {"name": "r²SCAN, with Bader's analysis of the density", "program": "our DFT code", "known_error": "In our tests on over 100 crystals, our DFT code's and VASP's mean charges of an element differed by 0.01 e in the median, and by about 0.3 e at most, in perchlorates, where our DFT code's match a calculation with all the electrons."}, "notes": ["Sites are numbered by element in the order of the structure's list, and are given only where an element's atoms differ by 0.05 e or more.", "A Bader charge is not an oxidation state: in a salt it's usually smaller, and in an alloy it also counts how the atoms share the space.", "Our own script averages the atoms' charges, and gives any maximum of the density on a bond between two like atoms of a non-metal or metalloid to those atoms.", "Electrons between the atoms, as in an electride, count as an atom's unless the density has a maximum there.", "The values leave out spin–orbit coupling."], "values": {"mean_charges_e": {"Y": 1.84, "Pd": -0.66, "Pt": -2.13, "Al": 1.84}, "charges_of_unlike_sites_e": {"Pt1": -1.9, "Pt2": -1.89, "Pt3": -2.37, "Al1": 1.59, "Al2": 1.96}, "mean_basin_volumes_Å3": {"Y": 15.2, "Pd": 20.0, "Pt": 27.7, "Al": 7.2}}, "structure": {"cell": {"a": 4.026, "c": 11.264}, "sites": [["Y", "2g", 0, 0.5, 0.2417], ["Pd", "1a", 0, 0, 0], ["Pt", "1c", 0.5, 0.5, 0.5], ["Pt", "1d", 0, 0, 0.5], ["Pt", "2g", 0, 0.5, 0.8426], ["Al", "1b", 0.5, 0.5, 0], ["Al", "2g", 0, 0.5, 0.628]], "relaxed_in": "r²SCAN", "starting_structure": "a calculated one from the Alexandria database"}, "ground_state": {"method": "r²SCAN", "program": "our DFT code", "energy_above_hull_meV_per_atom": 96, "magnetic_order": "none"}, "run_times": {"this_property": ["Our DFT code, r²SCAN single point with Bader charges (10 atoms, 432 k-points): 57 s on 4 vCPUs (Intel Xeon)."]}}